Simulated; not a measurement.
{"formula": "LiMg2InSe4", "space_group": "Pmn2_1", "property": "point defect", "of": {"defect": "Mg on In's site"}, "method": {"name": "r²SCAN+rVV10 supercell at one k-point, searched from several starting structures in PBEsol, corrected for its size, and set against HSE06's band edges", "program": "VASP 6.6.1, with our DFT code for the band edges and the permittivity, and pydefect 0.10.1 for the correction", "known_error": "This sort of defect wasn't checked systematically, but donors' levels deeper than 0.1 eV were 0.4 eV from measured ones on average, and anion vacancies' 0.6 eV, and localised holes were up to 0.8 eV too deep; formation energies were 0.5 eV off for Schottky and Frenkel pairs, nearly all in halides, and a like calculation of neutral oxygen vacancies was 0.8 eV off."}, "notes": ["Charges from +1 to −1 were calculated, in a supercell of 48 atoms whose images lie 9.9 Å apart. There, at one mean-value k-point, away from Γ, VASP relaxed eleven defect structures with PBEsol, and then, with r²SCAN+rVV10, the best at each charge that the defect held. A relaxation stops, often at its first step in the second functional, once it is predicted to gain under 4 meV more in the first or 8 meV in the second, and that gain is counted. One that runs out of steps may have up to 50 meV left. The size correction (after Kumagai and Oba) uses a static permittivity of 7.0 to 7.6 by axis.", "The remaining notes are on the crystal's structure and ground state.", "The gap in r²SCAN+rVV10 is typically 20 to 30% too narrow, by our tests."], "caution": "Some of these results are doubtful; see the notes after them.", "values": {"host_band_gap_eV": 3.11, "stable_charges": [0, -1], "further_charges_may_be_stable": true, "transition_levels": [{"charges": "0/-1", "above_valence_band_eV": 0.82, "below_conduction_band_eV": 2.28, "kind": "hole localised at the defect"}], "formation_energy_with_fermi_level_at_valence_band_top_eV": {"+1": 1.35, "0": 1.09, "-1": 1.92}, "formation_energy_with_fermi_level_in_mid_gap_eV": 0.36, "growth_for_these_energies": {"favours_the_defect": "most", "chemical_potentials_from_elements_at_0_K_eV": {"Mg": -2.88, "In": -1.88}, "in_equilibrium_with": ["the phases into which the crystal would decompose, in its place", "solid MgSe from the Materials Project", "solid LiInSe₂ from the Materials Project", "solid Li₂Se from the Materials Project", "solid MgSe₂ from the Materials Project"]}, "opposite_growth": {"chemical_potentials_from_elements_at_0_K_eV": {"Mg": -1.64, "In": 0.0}, "in_equilibrium_with": ["the phases into which the crystal would decompose, in its place", "solid MgSe from the Materials Project", "solid InSe from the Materials Project"], "adds_to_formation_energy_eV": 0.64}, "unpaired_electrons": {"0": 1, "-1": 0}, "capture_of_a_carrier": {"charge_before": 0, "captures": "electron", "zero_phonon_line_eV": 2.28, "relaxation_energy_eV": 0.71, "mean_phonon_energy_meV": 28, "huang_rhys_factor": 25.3, "classical_barrier_to_nonradiative_capture_eV": 0.87, "emission_peak_if_radiative_eV": 1.57, "emission_width_at_300_K_eV": 0.47}}, "structure": {"cell": {"a": 8.431, "b": 7.248, "c": 6.813}, "sites": [["Li", "2a", 0, 0.1624, 0], ["Mg", "4b", 0.2486, 0.3324, 0.4988], ["In", "2a", 0, 0.8309, 0.4977], ["Se", "2a", 0, 0.1668, 0.6269], ["Se", "2a", 0, 0.8313, 0.1171], ["Se", "4b", 0.246, 0.3326, 0.1211]], "relaxed_in": "r²SCAN+rVV10", "starting_structure": "a calculated one from the Alexandria database"}, "ground_state": {"method": "r²SCAN+rVV10", "program": "our DFT code", "energy_above_hull_meV_per_atom": 13, "magnetic_order": "none"}, "notes_on_the_results": {"notes": ["Aligned by the mean electrostatic potential, HSE06's valence-band top lies 0.32 eV below r²SCAN+rVV10's, and its conduction-band bottom 0.15 eV above r²SCAN+rVV10's, whose gap is 2.64 eV with the supercell's settings. Unless it is said below, a deep level stays put while those edges move, so its depth changes by that edge's shift.", "At the level (0/−1) the hole is localised on a single Se (one with 1 Li and 3 Mg neighbours). Its energy is taken from the orbital that it empties, in the distorted cell with that orbital filled, since r²SCAN would spread it out, and moves with the valence-band top from r²SCAN to HSE06. It isn't known whether the defect can turn positive, since no starting structure put a second hole into the first one's distortion.", "At a charge of −1, it has 4 Se at 2.55 Å, where In had 4 Se at 2.59 Å. At a charge of 0 the defect has the localised hole. 74% of its orbital is on one Se, with 8% on another Se nearby. The first Se's bond to Li, of 2.51 Å, lengthens by 0.62 Å, and its 3 bonds to Mg, of 2.52 to 2.55 Å, lengthen by 0.10 Å. The Se moves 0.37 Å relative to those neighbours.", "At a charge of +1 it or the atoms near it can rearrange, but the best such structure that was found misses being stable by 0.26 eV where it comes nearest: it has 4 Se at 2.46 to 2.60 Å, where In had 4 Se at 2.59 Å, and lies 0.5 Å off the site, and 2 Se atoms have moved 0.9 to 1.0 Å off their sites, and two Se have formed a bond of 2.43 Å.", "These energies put the crystal 13 meV per atom above its competing phases of other formulas, which is within the functional's error, so it is taken as level with them, which narrows the chemical potentials' range or fixes them.", "At a charge of 0 the defect can capture an electron from the conduction-band bottom, which frees 2.28 eV. The atoms then move, by 3.7 amu^½ Å in mass-weighted distance, and give 0.71 eV to phonons, so the emission peaks at 1.57 eV. Of that relaxation, 0.14 eV is the correction for the cell's size, mostly for the ions' polarisation beyond it. The motion and its forces are only those within the cell. By the forces that set off that motion, the phonons' mean energy is 28 meV, and so the Huang–Rhys factor is 25. That makes the band 0.33 eV wide at half its height in the cold, and 0.47 eV at 300 K. The two states' parabolas cross 0.87 eV up, which is the classical barrier to capture without light. Any error in HSE06's gap passes into these energies. Stiff modes rule the phonons' mean energy, so the Huang–Rhys factor is a lower bound. In our tests in GaN, this method's emission peaks were 0.15 to 0.9 eV too low.", "With the Fermi level less than 1.19 eV below the conduction-band bottom its energy is below zero, so it would form until it had pushed the Fermi level back.", "Only the nearest neighbours are listed, so longer bonds may be left out. HSE06 often makes so wide a gap too narrow, by a few tenths of an eV or, in the widest, by over 2 eV, so levels may lie further from one edge or both than is given, and one just inside the true gap may be missed. The edges' error also passes into the formation energies of charged states, and of those with a shallow or localised carrier."]}, "run_times": {"this_property": ["Our DFT code, r²SCAN single point, 2 runs (16 atoms): 16 s (24 k-points) and 33 s (96 k-points) on 4 vCPUs (Intel Xeon).", "Our DFT code, r²SCAN single point with band energies (16 atoms, 24 k-points, bands at 54 k-points): 28 s on 16 vCPUs (Intel Xeon).", "Our DFT code, r²SCAN single point with band energies, 2 runs (16 atoms, bands at 4 k-points): 20 s (24 k-points) and 26 s (54 k-points) on 4 vCPUs (Intel Xeon).", "Our DFT code, HSE06 single point with band energies (16 atoms, 36 k-points, bands at 2 k-points): 3.5 min on 16 vCPUs (Intel Xeon).", "Our DFT code, r²SCAN DFPT Γ-point phonons, permittivity and Born charges with their ground state (16 atoms, 36 k-points, further k-points of its own for the field's response): 2.1 min on 16 vCPUs (Intel Xeon).", "pydefect, finite-size charge corrections, 14 runs: 2 to 3 s each on 4 vCPUs (AMD EPYC), summing to 36 s.", "Its runs, timed or not, include those on the perfect crystal, and any on an element, but not those behind its hull of competing phases."]}}